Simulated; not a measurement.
{"formula": "Tl2CeGeS4", "space_group": "P2/m", "property": "orbital make-up of the electronic states", "method": {"name": "r²SCAN+rVV10, with Löwdin's projections of the states", "program": "our DFT code", "known_error": "In our tests on 61 crystals, our DFT code and VASP agreed within 0.05 eV on a centre and 1 point on a share nine times in ten, but another choice of orbitals often changes a share by 10 to 60% of itself, and typically moves a centre by 0.1 eV, or by 0.3 for an early metal's d and 0.7 for a metal's p."}, "notes": ["Our DFT code projects the states on free atoms' orbitals, made orthogonal by Löwdin's method, and our own script averages over energy, so counts and shares are approximate.", "A shell's centre is the mean energy of the middle 80% of its filled states, over all its element's atoms, and its marks are the means around their 10% and 90% points. Its count includes its share of the bonds, so a formally empty shell has one too.", "Energies are from the valence-band top, and states are counted down to −12 eV, or −17 for Tl 6s, Tl 6p, Ce 5d, Ge 4s, Ge 4p and S 3p. A shell may have gaps between its marks, so its centre is a mean and needn't be a level. Weight in a distant band can pull a mark far out, and the centre too.", "The shares of the highest filled and the lowest empty state are means over any states that are degenerate with them. Those within 0.3 eV can differ, since a flatter band nearby can outweigh that state.", "The rest of the states lies in shells that aren't named, such as most elements' outer s, or in no orbital, as between the atoms. Most metals' empty p shells aren't projected on, so their neighbours' counts and shares take in part of that weight.", "The d shell of Ce is wide enough to take in part of the neighbours' states, so its weight in the filled states can be too high.", "These states are calculated without spin–orbit coupling, which would split Ce 4f and Tl 6p, and could mix or swap the make-up of the band edges.", "The remaining notes are on the crystal's structure and ground state.", "r²SCAN leaves the 4f electron of trivalent Ce at the Fermi level, which can make an insulator a metal. A partly filled 4f shell has several states in r²SCAN, and a calculation can end in one that is up to 0.1 eV per atom above the lowest.", "The ground state's two gaps alone don't show whether spin–orbit coupling has inverted the bands.", "With spin–orbit coupling a gap in r²SCAN+rVV10 is usually too narrow, unless the bands are inverted, so it needn't be nearer the real one than the gap without."], "caution": "The crystal's structure or ground state is in some doubt; see the notes after the results.", "values": {"filled_shells": {"Tl 6s": {"electrons_per_atom": 1.9, "centre_eV": -4.55, "lower_mark_eV": -6.1, "upper_mark_eV": -1.1}, "Tl 6p": {"electrons_per_atom": 0.9, "centre_eV": null, "lower_mark_eV": null, "upper_mark_eV": -1.5}, "Ce 5d": {"electrons_per_atom": 2.1, "centre_eV": null, "lower_mark_eV": null, "upper_mark_eV": -1.0}, "Ce 4f": {"electrons_per_atom": 1.0, "centre_eV": -1.41, "lower_mark_eV": -2.7, "upper_mark_eV": -0.4}, "Ge 4s": {"electrons_per_atom": 1.9, "centre_eV": -6.14, "lower_mark_eV": -10.2, "upper_mark_eV": -0.4}, "Ge 4p": {"electrons_per_atom": 1.7, "centre_eV": null, "lower_mark_eV": null, "upper_mark_eV": -2.1}, "S 3p": {"electrons_per_atom": 4.5, "centre_eV": -2.52, "lower_mark_eV": -4.9, "upper_mark_eV": -1.1}}, "shares_within_0.3_eV_of_the_valence_band_top_percent": {"S 3p": 47, "Ge 4s": 19, "Ce 4f": 12, "Ce 5d": 8, "Tl 6s": 8, "Tl 6p": 3, "Ge 4p": 1, "the rest": 2}, "shares_within_0.3_eV_of_the_conduction_band_bottom_percent": {"Ce 4f": 96, "S 3p": 1, "Tl 6p": 1, "Ce 5d": 1}, "shares_of_the_highest_filled_state_percent": {"S 3p": 44, "Ce 4f": 30, "Ge 4s": 18, "Tl 6s": 5, "the rest": 2}, "shares_of_the_lowest_empty_state_percent": {"Ce 4f": 95, "Tl 6p": 4, "S 3p": 1, "the rest": 1}}, "structure": {"cell": {"a": 6.922, "b": 4.029, "c": 7.616, "beta": 107.27}, "sites": [["Tl", "1a", 0, 0, 0], ["Tl", "1e", 0.5, 0.5, 0], ["Ce", "1f", 0, 0.5, 0.5], ["Ge", "1g", 0.5, 0, 0.5], ["S", "2m", 0.2362, 0, 0.6991], ["S", "2n", 0.2653, 0.5, 0.3046]], "relaxed_in": "r²SCAN+rVV10", "starting_structure": "a calculated one from the Alexandria database"}, "ground_state": {"method": "r²SCAN+rVV10", "program": "our DFT code", "energy_above_hull_meV_per_atom": 107, "magnetic_order": "none"}, "notes_on_the_results": {"notes": ["Part of Tl 6p lies far down, among the s bands, which pull its lower mark down to −12.5 eV, and can pull its centre too, which comes out at −4.66 eV, so neither is given as a value.", "Part of Ce 5d lies far down, among the s bands, which pull its lower mark down to −12.5 eV, and can pull its centre too, which comes out at −4.14 eV, so neither is given as a value.", "Part of Ge 4p lies far down, among the s bands, which pull its lower mark down to −12.3 eV, and can pull its centre too, which comes out at −4.41 eV, so neither is given as a value.", "The remaining notes are on the crystal's structure and ground state.", "In r²SCAN+rVV10, a gap as narrow as this crystal's is often half the real one, or less.", "Its Ce comes out tetravalent, with no moment, which is doubtful in a compound without N, O, F or Cl: in our tests Ce was trivalent in all 30 such compounds that had a gap and a measured structure, though most of their formulas ask for that. So the real crystal, if it exists, may have moments on Ce, and then a narrower gap or none, whatever the method's usual error."]}, "run_times": {"this_property": ["Our DFT code, r²SCAN+rVV10 single point with density of states (8 atoms, 140 k-points, 1,008-point k-mesh for the density of states): 39 s on 16 vCPUs (Intel Xeon)."]}}